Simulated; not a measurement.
{"formula": "TiCrMnIr", "space_group": "F-43m", "property": "optical response and colour of a metal", "method": {"name": "r²SCAN", "program": "dft", "known_error": "In our tests on 21 metals, its reflectance near 633 nm missed the measured one by 4 percentage points in the median, but by 19 to 28 in copper, TiN and AuAl₂, and in an earlier test by 38 in VN."}, "notes": ["The spectrum is that of independent particles, without local fields or spin–orbit coupling. The free electrons' damping isn't calculated, but taken as 0.1 eV. The transitions between bands are smeared by 0.1 eV, and their lifetimes, which would smooth peaks and dips, are left out.", "A reflectance is a flat surface's at normal incidence, and the colour is that of its mirror reflection in daylight. They and ε are means over polarisations. The film is free-standing and has that mean ε, and the sunlight is AM1.5G. The sphere is far smaller than the wavelength, and a value for a range is a mean over photon energy.", "These are the figures of the magnetic order that is given, and can change much with that order. The plasma energy and colour can be far off if the moments are false.", "The remaining notes are on the crystal's structure and ground state.", "r²SCAN can give a metal moments that are too large, or that the real one lacks, and can choose the wrong order."], "caution": "Some of these results are doubtful; see the notes after them.", "structure": {"cell": {"a": 6.115}, "sites": [["Ti", "4a", 0, 0, 0], ["Cr", "4c", 0.25, 0.25, 0.25], ["Mn", "4b", 0.5, 0.5, 0.5], ["Ir", "4d", 0.75, 0.75, 0.75]], "relaxed_in": "r²SCAN", "starting_structure": "a calculated one from the Alexandria database"}, "values": {"unscreened_plasma_energy_of_free_electrons_eV": null, "lowest_plasmon_eV": null, "interband_onset_eV": null, "reflectance_percent": {"450 nm": 55, "550 nm": 59, "633 nm": 57, "650 nm": 56}, "permittivity_at_633_nm": {"ε1": 12, "ε2": 31}, "interband_ε2": {"0.5 eV": 13, "0.75 eV": 26, "1 eV": 39, "1.25 eV": 33, "1.5 eV": 36, "2 eV": 31, "3 eV": 19, "5 eV": 13}, "colour_CIELAB": {"L*": 81, "a*": -2, "b*": 3, "C*": 4}, "sunlight_absorbed_by_an_opaque_piece_percent": 43, "daylight_through_a_10_nm_film_percent": 13, "absorption_of_a_small_sphere_in_water_um2_per_um3": {"400 to 700 nm": 9.7, "700 to 1350 nm": 2.6}, "mean_interband_ε2_from_800_to_2500_nm": 31}, "ground_state": {"method": "r²SCAN", "program": "dft", "energy_above_hull_meV_per_atom": 0, "magnetic_order": "ferrimagnetic"}, "notes_on_the_results": {"notes": ["In this method it is a semimetal, whose few free carriers depend on how the Fermi level is smeared. Their plasma energy comes out about 0.8 eV, which is too rough to count as a value, and the plasmon gets none either.", "Up to 8 eV, the mean ε₂ of the transitions between bands has a local peak of 39 at 1.0 eV. It is already over 1 at 0.3 eV, the lowest energy that is looked at, so no onset is given.", "The absorption of a small sphere of it in water has no strong, clear peak between 0.5 and 5 eV, but rises to 42 μm² per μm³ by 5 eV. The sphere's plasmon needs ε₁ near −3.5 and a small ε₂."]}, "run_times": {"this_property": ["r²SCAN single point with independent-particle optics (4 atoms, 15×15×15 k-mesh, 69 bands, k·p interpolation between the k-points, spin-polarised): 38 s on 4 vCPUs (AMD EPYC)."]}}